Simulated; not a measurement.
{"formula": "CaSc2Pt2", "space_group": "I4/mmm", "property": "Bader charges", "method": {"name": "r²SCAN, with Bader's analysis of the density", "program": "our DFT code", "known_error": "In our tests on over 100 crystals, our DFT code's and VASP's mean charges of an element differed by 0.01 e in the median, and by about 0.3 e at most, in perchlorates, where our DFT code's match a calculation with all the electrons."}, "notes": ["A Bader charge is not an oxidation state: in a salt it's usually smaller, and in an alloy it also counts how the atoms share the space.", "Our own script averages the atoms' charges, and gives any maximum of the density on a bond between two like atoms of a non-metal or metalloid to those atoms.", "Electrons between the atoms, as in an electride, count as an atom's unless the density has a maximum there.", "The values leave out spin–orbit coupling."], "structure": {"cell": {"a": 4.412, "c": 11.51}, "sites": [["Ca", "2a", 0, 0, 0], ["Sc", "4d", 0, 0.5, 0.25], ["Pt", "4e", 0, 0, 0.3849]], "relaxed_in": "r²SCAN", "starting_structure": "a calculated one from the Open Quantum Materials Database"}, "values": {"mean_charges_e": {"Ca": 1.42, "Sc": 1.5, "Pt": -2.21}, "mean_basin_volumes_Å3": {"Ca": 15.2, "Sc": 12.0, "Pt": 36.3}}, "ground_state": {"method": "r²SCAN", "program": "our DFT code", "energy_above_hull_meV_per_atom": 14, "magnetic_order": "none"}, "run_times": {"this_property": ["Our DFT code, r²SCAN single point with Bader charges (5 atoms, 864 k-points): 14 s on 4 vCPUs (AMD EPYC)."]}}